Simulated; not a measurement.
{"formula": "YSc2ZnO", "space_group": "P4/mmm", "property": "electric field gradients and quadrupole couplings", "method": {"name": "r²SCAN", "program": "dft", "known_error": "In our tests on 74 crystals, 83 quadrupole couplings of various elements lay typically 10% from the measured ones, and within 25% four times in five, though small ones can be far off."}, "notes": ["The gradients are for atoms at rest. Vzz is the tensor's principal value of largest size. A coupling is the size of eQVzz/h, for the isotope's tabulated quadrupole moment Q (Stone, IAEA, INDC(NDS)-0833, 2021)."], "caution": "Some of these results are doubtful; see the notes after them.", "values": {"sites": {"Y": {"Vzz_1e21_V_per_m2": -0.87, "asymmetry": 0.0}, "Sc": {"Vzz_1e21_V_per_m2": -2.52, "asymmetry": 0.1, "Vzz_axis": "at right angles to c (towards a neighbouring O)", "isotope": "45Sc", "quadrupole_coupling_size_MHz": 13.4, "highest_NQR_line_MHz": 2.87}, "Zn": {"Vzz_1e21_V_per_m2": 1.34, "asymmetry": 0.0, "isotope": "67Zn", "quadrupole_coupling_size_MHz": 3.95, "highest_NQR_line_MHz": 1.19}, "O": {"Vzz_1e21_V_per_m2": -0.95, "asymmetry": 0.0, "isotope": "17O", "quadrupole_coupling_size_MHz": 0.586, "highest_NQR_line_MHz": 0.176}}}, "structure": {"cell": {"a": 4.394, "c": 4.648}, "sites": [["Y", "1a", 0, 0, 0], ["Sc", "2e", 0, 0.5, 0.5], ["Zn", "1c", 0.5, 0.5, 0], ["O", "1b", 0, 0, 0.5]], "relaxed_in": "r²SCAN", "starting_structure": "a calculated one from the Alexandria database"}, "ground_state": {"method": "r²SCAN", "program": "dft", "energy_above_hull_meV_per_atom": 45, "magnetic_order": "none"}, "notes_on_the_results": {"notes": ["Among the atoms of Sc, Vzz lies along 2 different directions.", "At Y, Zn and O, a coarser mesh of k-points may change the gradient by up to a quarter, or by 0.04 × 10²¹ V/m² where it is small."]}, "run_times": {"this_property": ["r²SCAN single point with electric field gradients, 2 runs (5 atoms): 14 s (2,000 k-points) and 24 s (4,356 k-points) on 4 vCPUs (AMD EPYC)."]}}